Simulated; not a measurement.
{"conductor": "Mo (bcc)", "boundary": "Σ11 (113)[1-10] symmetric tilt boundary", "disorientation_deg": 50.5, "guest": "H", "series": ["The resistance that guests add to the Σ11 (113)[1-10] symmetric tilt boundary of Mo (bcc)", "The resistance that H adds to conductors' grain boundaries"], "method": "Landauer transmission at zero bias between two semi-infinite perfect crystals, from plane-wave PAW DFT in our DFT code, in r²SCAN, PBEsol and LAK (the meta-GGA of Lebeda, Aschebrock and Kümmel), all on one structure. The junction's potential comes from a slab of 105 atoms, with about 15 Å or more of each crystal, k-points that span 38 Å or more, a Gaussian smearing of 0.1 eV and no search for lower electronic states. Each crystal's potential comes from a bulk run of its own. The plane waves fade out smoothly around 510 eV in r²SCAN, 480 eV in PBEsol and 570 eV in LAK. The conductance per area, G, is averaged over the electrons' energies at 300 K, with the atoms at rest, and is summed over 919 inequivalent k-points in r²SCAN, which the program refined. With G₁ and G₂ the perfect crystals' ballistic conductances, the specific resistance is 1/G − (1/G₁ + 1/G₂)/2, a formula that takes the arriving electrons' directions to be randomised. 1 fΩ m² is 10⁻¹⁵ Ω m². Those sizes and methods are of the cell with 3.04 guests per nm². The clean boundary has the same cutoffs, in its own repeat.", "structure_found_by": "The clean boundary is flat, ordered and at 0 K. 5,109 trials on interatomic potentials, ranked by the learned potential PET-MAD, proposed its forms. r²SCAN relaxed the best in a periodic bicrystal, whose boundaries are about 14 Å apart, and this is the lowest that ended soundly, or the simplest that ties with it. It was then set between two perfect crystals at r²SCAN's lattice, which were held at the offset of that bicrystal's grains, and r²SCAN relaxed the 19 Å between them again, in a slab with about 7 Å or more of each. At 1.01 guests per nm², a learned potential proposed the guest's sites, r²SCAN relaxed 10 of them, and the lowest sound one was taken. Each denser cell starts from that site in a smaller repeat, with no new search, so it needn't be the lowest form at its coverage, and whether it would form wasn't calculated. Every cell was relaxed as a bicrystal with guests at one of its two boundaries, whose grains could part and slide, and then between perfect crystals as the clean one was. The guests are an ordered array, and not a random one. The dilute guest had no moment over 0.1 μB, so no cell has spin.", "tests": "On 15 ordered grain boundaries in 11 conductors, 25 Å of each crystal in the slab changed the resistance by at most 0.5%. Relaxing a region about 10 Å thicker around each of those boundaries changed its resistance by at most 2%. As a second code, SIESTA with TBtrans repeated 200 of our smaller ordered boundaries in PBEsol, on the same structures and by the same formula. Of those, 95 had a guest, and 183 were drawn at random. It gave no result on 2 more. Our DFT code's whole resistance differed from SIESTA's by a median 1.3%, and by at most 20%. In seven null tests, in which the guest was the host's own atom in a shaken supercell, the resistance came within 1.5% of the clean boundary's, and our margin for a real change is twice that. Without the refined run, what the guests add in the main method moved by a median 0.2% of the clean boundary's resistance, and by at most 3%, in 51 cells of 19 cases. A null test at copper's coherent twin was then 3.6% off, so without that run the margin is 7% at a boundary that reflects under a tenth.", "lab_check": "We found no usable measurement of what a known amount of an impurity adds to a boundary's resistance. On elemental metals' clean boundaries this method missed its lab check, as in earlier studies, since real polycrystals resisted up to several times as much.", "the_dilute_site": {"about": "In r²SCAN, PBEsol and RPBE, on r²SCAN's structures, scaled to each method's lattice, at a fixed length and at 0 K. A negative energy favours the boundary over the guest's lowest site in the bulk. In 20 tests, twice the area moved such an energy by about 0.04 eV on average (3 to 6% of the mean size), and by 0.2 eV at most. The lab check above isn't of these energies.", "sort": "an added atom", "distance_from_the_boundary's_plane_A": 0.25, "segregation_energy_eV": {"r²SCAN": -0.93, "PBEsol": -1.0, "RPBE": -0.87}}, "by_coverage": [{"guests_per_nm2": 1.01, "guests'_spacing_along_their_rows_and_between_those_A": [10.0, 9.9], "doubts": ["Some of these results are doubtful; see the notes after them."], "results": {"r²SCAN": {"specific_resistance_fOhm_m2": 0.849, "conductance_per_fOhm_m2": 0.599, "perfect_crystal's_ballistic_conductance_per_fOhm_m2": 1.22, "percent_of_channels_reflected": 50.9, "program's_estimate_of_the_k_sum's_error_in_the_conductance_percent": 0.9}, "PBEsol": {"specific_resistance_fOhm_m2": 0.805, "conductance_per_fOhm_m2": 0.6254, "perfect_crystal's_ballistic_conductance_per_fOhm_m2": 1.26, "percent_of_channels_reflected": 50.4, "program's_estimate_of_the_k_sum's_error_in_the_conductance_percent": 0.9}, "LAK": {"specific_resistance_fOhm_m2": 0.903, "conductance_per_fOhm_m2": 0.5701, "perfect_crystal's_ballistic_conductance_per_fOhm_m2": 1.18, "percent_of_channels_reflected": 51.5, "program's_estimate_of_the_k_sum's_error_in_the_conductance_percent": 0.8}}, "clean_boundary's_specific_resistance_fOhm_m2": {"r²SCAN": 0.858, "PBEsol": 0.817, "LAK": 0.91}, "added_resistance_fOhm_m2": {"r²SCAN": -0.009, "PBEsol": -0.011, "LAK": -0.007}, "added_as_percent_of_the_clean": {"r²SCAN": -1, "PBEsol": -1, "LAK": -1}, "agreement": "The change is within our margin of 3% in every method.", "in_r²SCAN": {"guest's_neighbours_within_1.25_times_its_shortest_bonds_A": {"Mo": [2.04, 2.18, 2.19, 2.19, 2.3, 2.4, 2.41]}, "widening_over_the_clean_boundary_A": 0.0, "grains'_slide_from_the_start_A": 0.05, "largest_change_in_a_distance_under_3.5_A_from_the_start_A": 0.07, "guest's_Bader_charge_e": -0.44}, "notes_on_the_results": {"doubts": ["In r²SCAN and PBEsol and LAK this cell or the clean one lacks the second, refined self-consistent run, so their difference is less sure.", "In the transmission's longer slab r²SCAN leaves a force of 0.14 eV/Å on a relaxed atom."]}}, {"guests_per_nm2": 3.04, "guests'_spacing_along_their_rows_and_between_those_A": [4.5, 7.4], "doubts": ["Some of these results are doubtful; see the notes after them."], "results": {"r²SCAN": {"specific_resistance_fOhm_m2": 0.869, "conductance_per_fOhm_m2": 0.5923, "perfect_crystal's_ballistic_conductance_per_fOhm_m2": 1.22, "percent_of_channels_reflected": 51.5, "program's_estimate_of_the_k_sum's_error_in_the_conductance_percent": 0.8}, "PBEsol": {"specific_resistance_fOhm_m2": 0.828, "conductance_per_fOhm_m2": 0.6163, "perfect_crystal's_ballistic_conductance_per_fOhm_m2": 1.26, "percent_of_channels_reflected": 51.0, "program's_estimate_of_the_k_sum's_error_in_the_conductance_percent": 0.8}, "LAK": {"specific_resistance_fOhm_m2": 0.919, "conductance_per_fOhm_m2": 0.5651, "perfect_crystal's_ballistic_conductance_per_fOhm_m2": 1.18, "percent_of_channels_reflected": 51.9, "program's_estimate_of_the_k_sum's_error_in_the_conductance_percent": 0.8}}, "clean_boundary's_specific_resistance_fOhm_m2": {"r²SCAN": 0.858, "PBEsol": 0.817, "LAK": 0.91}, "added_resistance_fOhm_m2": {"r²SCAN": 0.011, "PBEsol": 0.011, "LAK": 0.009}, "added_as_percent_of_the_clean": {"r²SCAN": 1, "PBEsol": 1, "LAK": 1}, "agreement": "The change is within our margin of 3% in every method.", "in_r²SCAN": {"guest's_neighbours_within_1.25_times_its_shortest_bonds_A": {"Mo": [2.05, 2.06, 2.14, 2.29, 2.4, 2.42, 2.45]}, "widening_over_the_clean_boundary_A": 0.01, "grains'_slide_from_the_start_A": 0.09, "largest_change_in_a_distance_under_3.5_A_from_the_start_A": 0.09, "guest's_Bader_charge_e": -0.45}, "notes_on_the_results": {"doubts": ["In r²SCAN and PBEsol and LAK this cell or the clean one lacks the second, refined self-consistent run, so their difference is less sure.", "In the transmission's longer slab r²SCAN leaves a force of 0.16 eV/Å on a relaxed atom."]}}], "the_boundary": {"about": "In r²SCAN, for the clean boundary in the periodic bicrystal. A bond joins atoms within 3.8 Å. An atom is disturbed if its neighbours lie, as a root mean square, over a tenth of the shortest bond from their places in either grain.", "lattice_constants_A": [3.151, 3.151, 3.151], "energy_J_m2": 2.032, "excess_volume_A3_per_A2": 0.28, "repeat's_area_A2": 32.9, "the_boundary's_plane_is": "no mirror or glide plane", "disturbed_atoms_per_nm2": 27.3, "net_bonds_missing_per_nm2": 12.1, "shortest_distances_A": {"bicrystal": {"Mo–Mo": 2.47}, "bulk": {"Mo–Mo": 2.73}}}, "structure_at_3.04_guests_per_nm2": {"guest's_place_among_the_atoms_between_counted_from_0": 21, "repeat_in_the_plane_A": [[4.4559, 0.0, 0.0], [-2.2279, 7.3892, 0.0]], "lower_crystal": {"fills_the_heights_below_A": 3.887, "vectors_A": [[-4.4559, 0.0, 0.0], [-2.2279, -7.3892, 0.0], [0.0, -2.687, 0.475]], "atoms_A": [["Mo", 1.113, 3.756, 6.974]]}, "atoms_between_A": [["Mo", 1.113, 5.097, 4.112], ["Mo", 1.113, 2.405, 4.594], ["Mo", -1.115, 7.102, 5.072], ["Mo", -1.115, 4.415, 5.549], ["Mo", 3.341, 1.726, 6.012], ["Mo", 1.113, 6.425, 6.499], ["Mo", 1.114, 3.738, 6.967], ["Mo", 1.114, 1.047, 7.452], ["Mo", -1.115, 5.74, 7.933], ["Mo", 3.342, 3.069, 8.394], ["Mo", 3.34, 0.386, 8.863], ["Mo", 1.113, 5.062, 9.365], ["Mo", 1.114, 2.43, 9.803], ["Mo", -1.115, 7.073, 10.271], ["Mo", -1.113, 4.402, 10.87], ["Mo", 3.34, 1.759, 11.195], ["Mo", 1.113, 6.344, 11.621], ["Mo", 1.112, 3.752, 12.297], ["Mo", 1.112, 1.03, 12.475], ["Mo", 3.334, 0.264, 13.778], ["Mo", 3.346, 2.992, 13.764], ["H", 1.275, 5.606, 13.626], ["Mo", -1.128, 5.666, 13.677], ["Mo", 1.112, 1.037, 15.065], ["Mo", 1.112, 3.765, 15.229], ["Mo", 1.112, 6.353, 15.924], ["Mo", 3.34, 1.771, 16.343], ["Mo", -1.114, 4.415, 16.655], ["Mo", -1.115, 7.082, 17.273], ["Mo", 1.113, 2.443, 17.727], ["Mo", 1.113, 5.07, 18.172], ["Mo", 3.34, 0.396, 18.675], ["Mo", 3.341, 3.076, 19.143], ["Mo", -1.115, 5.744, 19.603], ["Mo", 1.113, 1.05, 20.089], ["Mo", 1.113, 3.738, 20.561], ["Mo", 1.113, 6.423, 21.044], ["Mo", 3.341, 1.723, 21.525], ["Mo", -1.115, 4.411, 21.988], ["Mo", -1.115, 7.097, 22.465], ["Mo", 1.113, 2.4, 22.948]], "upper_crystal": {"fills_the_heights_above_A": 23.175, "vectors_A": [[4.4559, 0.0, 0.0], [2.2279, 7.3892, 0.0], [0.0, 2.687, 0.475]], "atoms_A": [["Mo", 1.113, 3.742, 20.563]]}}, "run_times": ["r²SCAN relaxation between two leads, in our DFT code (70 atoms): 14 s on one H200.", "r²SCAN relaxation of a bicrystal and its third vector, in our DFT code, 2 runs (168 to 169 atoms): 392 to 655 s each on 32 vCPUs (Intel Xeon).", "r²SCAN relaxation between two leads, in our DFT code, 2 runs (71 to 211 atoms): 460 to 4,322 s each on 32 vCPUs (Intel Xeon).", "r²SCAN transmission in our DFT code (313 atoms): 838 s on one H100.", "PBEsol transmission in our DFT code (313 atoms): 729 s on one H100.", "LAK transmission in our DFT code (313 atoms): 878 s on one H100.", "r²SCAN transmission in our DFT code, 2 runs (104 to 105 atoms): 1,539 to 2,646 s each on 32 vCPUs (AMD EPYC 9755, Intel Xeon).", "PBEsol transmission in our DFT code, 2 runs (104 to 105 atoms): 806 to 1,493 s each on 32 vCPUs (AMD EPYC, Intel Xeon).", "LAK transmission in our DFT code, 2 runs (104 to 105 atoms): 2,989 to 3,039 s each on 32 vCPUs (AMD EPYC 9755, Intel Xeon).", "r²SCAN relaxation of a bicrystal and its third vector, in our DFT code, 2 runs (56 to 57 atoms): 86 to 352 s each on 16 vCPUs (Intel Xeon)."]}